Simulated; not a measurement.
{"formula": "NdTl", "space_group": "Pm-3m", "property": "Bader charges", "method": {"name": "r²SCAN, with Bader's analysis of the density", "program": "our DFT code", "known_error": "In our tests on ten compounds of lanthanides with 4f in the core, our DFT code's charge on the lanthanide was 0.03 to 0.08 e higher than VASP's, and no other element's differed by more."}, "notes": ["A Bader charge is not an oxidation state: in a salt it's usually smaller, and in an alloy it also counts how the atoms share the space.", "Our own script averages the atoms' charges, and gives any maximum of the density on a bond between two like atoms of a non-metal or metalloid to those atoms.", "Electrons between the atoms, as in an electride, count as an atom's unless the density has a maximum there.", "The values leave out spin–orbit coupling.", "The remaining notes are on the crystal's structure and ground state.", "Nd is calculated as trivalent, with its 4f electrons held in the core, so their moment and levels are left out. Its PAW file is pslibrary's, regenerated with an added f projector that was set by agreement with VASP.", "The ground state's values with spin–orbit coupling are our DFT code's without it, plus the changes that VASP finds in r²SCAN, since our DFT code can't add it with our PAW files that hold 4f electrons in the core."], "values": {"mean_charges_e": {"Nd": 1.23, "Tl": -1.23}, "mean_basin_volumes_Å3": {"Nd": 23.9, "Tl": 34.8}}, "structure": {"cell": {"a": 3.886}, "sites": [["Nd", "1a", 0, 0, 0], ["Tl", "1b", 0.5, 0.5, 0.5]], "relaxed_in": "r²SCAN", "starting_structure": "a measured one from the Crystallography Open Database"}, "ground_state": {"method": "r²SCAN", "program": "our DFT code", "energy_above_hull_meV_per_atom": 0, "magnetic_order_without_4f_moments": "none"}, "run_times": {"this_property": ["Our DFT code, r²SCAN single point with Bader charges (2 atoms, 3,456 k-points): 6 s on 4 vCPUs (AMD EPYC)."]}}